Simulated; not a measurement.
{"formula": "RbYBe2Br8", "space_group": "R-3", "property": "effective masses", "method": {"name": "r²SCAN+rVV10 without spin–orbit coupling or phonons, as the bare bands' conductivity masses, averaged over each edge's carriers at 300 K", "program": "The DFT code and BoltzTraP2 26.3.1", "known_error": "We have no test on bands as narrow as its holes', whose masses depend strongly on the functional, and whose real carriers often hop as small polarons, while in our tests the electrons' masses of 12 semiconductors were 8% off HSE06's."}, "notes": ["A carrier's mass is the harmonic mean over directions.", "The distance to the next band is the least at one k-point, among the states within 0.1 eV of the edge.", "Values are capped at 50 mₑ. A heavier mass is only rough, and the interpolation's noise can make it far too light.", "Coordinates of k are in the reciprocal axes of the conventional cell.", "The remaining notes are on the crystal's structure and ground state.", "The gap of a halide in r²SCAN+rVV10 is typically 25 to 35% too narrow, by our tests."], "values": {"electron_mass_mₑ": 3.0, "electron_masses_by_direction_mₑ": {"in the ab plane": 2.1, "along c": 20}, "electron_density_of_states_mass_mₑ": 8.4, "effective_density_of_conduction_states_at_300_K_per_cm3": 6.1e+20, "conduction_bottom_at": "zone-boundary point k = (0, 0.5, 1)", "distance_to_the_next_conduction_band_eV": 0.0, "hole_mass_mₑ": 4.7, "hole_masses_by_direction_mₑ": {"in the ab plane": 3.2, "along c": "over 50"}, "hole_density_of_states_mass_mₑ": 8.2, "effective_density_of_valence_states_at_300_K_per_cm3": 5.9e+20, "valence_top_at": "near k = (0.66, −0.35, 0.67)", "distance_to_the_next_valence_band_eV": 0.17}, "structure": {"cell": {"a": 6.513, "c": 28.314}, "sites": [["Rb", "3a", 0, 0, 0], ["Y", "3b", 0, 0, 0.5], ["Be", "6c", 0, 0, 0.2522], ["Br", "6c", 0, 0, 0.3259], ["Br", "18f", 0.0108, 0.3261, 0.7753]], "relaxed_in": "r²SCAN+rVV10", "starting_structure": "a calculated one from the Alexandria database"}, "ground_state": {"method": "r²SCAN+rVV10", "program": "dft", "energy_above_hull_meV_per_atom": 33, "magnetic_order": "none"}, "notes_on_the_results": {"notes": ["Holes, whose edge lies at a point near k = (0.66, −0.35, 0.67): 3.18 mₑ in the ab plane and 65 along c, with a harmonic mean of 4.66. Their density-of-states mass, with all bands and valleys, is 8.17 mₑ. At the edge's own wavevector, the next band lies 0.44 eV lower. Among the states within 0.1 eV of the edge, that vertical distance falls to about 0.17 eV."]}, "run_times": {"this_property": ["r²SCAN+rVV10 single point with band energies, 5 runs (12 atoms, 32 k-points): from 8 s (bands at 35 k-points) to 33 s (bands at 320 k-points) on 16 vCPUs, summing to 98 s.", "r²SCAN+rVV10 single point with band energies (12 atoms, 32 k-points, bands at 1 k-point): 9 s on 4 vCPUs (Intel Xeon).", "BoltzTraP2, band interpolation and Boltzmann transport (12 atoms, 5 bands, 524 irreducible k-points): 5 s on 4 vCPUs (AMD EPYC).", "Together these used 27 vCPU-minutes."]}}